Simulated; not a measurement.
{"material": "amorphous SiO₂/largely crystalline HfO₂ with an oxide layer of 75% Sn and 25% Ag", "family": "dipole layers between amorphous silica and largely crystalline hafnia", "design": {"dopant": "Sn", "codopant": "Ag", "share": 25}, "added_cations_1e14_per_cm2": {"Ag": 1.81, "Sn": 5.44}, "method": "Learned potentials made this structure. NEP89 quenched the two films, and PET-MAD relaxed them, and then, with every mass set to 25 u, melted the middle of the stack at 5000 K, held it at 3200 K for 4.5 ps, cooled it to 1400 K in 9 ps and then to 100 K, and relaxed it. r²SCAN at 500 eV (PAW, Γ point, dipole correction) then relaxed it for up to 12 steps, towards 0.12 eV/Å. Atoms tagged 0 stayed where the potentials put them, and those tagged 2 moved as one body. The undoped stacks' and crystalline oxides' values were calculated beforehand in the DFT code, with the same PAW files. A threshold shift is the vacuum step of a blank, which is the same stack with a layer of HfO₂, less this stack's.", "check_against_measurements": "This method missed its check: for six elements, differences between mean shifts were 0.32 V off, where 0.25 was allowed and predicting no change gives 0.44. That supports a large change's direction, and not its size. The other quantities are unchecked. No measured shift was compared for Ag. No measured shift was compared for Sn.", "limits": "There is no silicon channel, gate metal or fixed charge, and the layer was put at the interface by hand. The potentials have no explicit long-range electrostatics. PET-MAD's energies favour large dipoles more than r²SCAN's do, so it probably exaggerates differences between layers. The slab's free faces can set its gap. The melt's height is fixed by an assumed volume for each oxide, which the added thickness mostly repeats.", "note": "This is one small glass. Its step scatters from glass to glass by 0.6 to 1.2 V, depending on the layer, so only the mean of many is a prediction. A state's shares are as the DFT code divides it among the atoms, and another division would give other shares.", "zero_of_the_shifts": "The blank only adds HfO₂ to HfO₂, which should shift nothing, yet its vacuum step lies 0.26 ± 0.05 V from that of the stack with no layer, for an unknown cause. So the zero of these shifts is unsure by about that much, and those from the blank were mostly more negative than the measured ones. This layer's mean shift is negative from the blank and positive from the stack with no layer, so the calculation doesn't show which way it moves a threshold.", "threshold_shift_of_all_cells_V": {"mean": -0.268, "standard_error": 0.071, "cells": 116, "mean_from_the_stack_with_no_layer": 0.018}, "r2SCAN": {"vacuum_step_hafnia_less_silica_eV": -1.351, "slab_gap_eV": 2.576, "highest_filled_state_shares": {"Si": 0.02, "O": 0.57, "Hf": 0.01, "Sn": 0.4, "Ag": 0.01}, "lowest_empty_state_shares": {"Si": 0.02, "O": 0.57, "Hf": 0.06, "Sn": 0.31, "Ag": 0.05}, "threshold_shift_V": -0.482, "largest_force_left_eV_per_angstrom": 0.778, "dopants": {"Ag": {"effective_coordination_number": 4.36, "oxygen_bond_angstrom": 2.388, "share_of_its_oxygens_on_Si": 0.4, "share_of_its_oxygens_on_Hf": 0.6}, "Sn": {"effective_coordination_number": 4.67, "oxygen_bond_angstrom": 2.06, "share_of_its_oxygens_on_Si": 0.44, "share_of_its_oxygens_on_Hf": 0.64}}, "Si_O_Si_bridges": 41, "oxygens_on_one_Si": 15, "O_O_bonds": 1}, "structure_from_the_learned_potentials": {"cell_angstrom": [10.5, 10.5, 29.0], "elements": "Si O O O O Si O Si O O O O O O O O Si O O O O Si Si O Si Si Si Si O O O O O O O O O Si O O O Si Si O O O Si O Si Si Si Si O O Si O O O O O O O Si Si O O Si Si O Si O O Hf O O O Hf O O Hf O Hf Hf Hf O O O Hf Hf Hf O O O O O O O O O O O Hf O Hf Hf O O O Hf Hf O Hf O Hf O O O O O Hf Hf O O O O O Hf O O O O Hf Hf O Hf O O O O O O O Hf Hf O O O Sn Ag O O O O O O O Sn Sn Sn O Ag O O Sn Sn", "tags": "111110011001101000000000011101110111111111001001100110110110101100000001212111111121211212121212122122221121111111212222212221112212211122221222111111111111111111111", "positions_angstrom": [[8.015, 8.582, 12.18], [5.625, 3.298, 10.157], [0.937, 1.262, 16.841], [9.356, 8.378, 13.076], [4.134, 0.449, 10.06], [8.188, 0.898, 6.743], [1.486, 5.811, 5.094], [1.81, 9.529, 11.25], [0.549, 5.452, 11.912], [5.612, 6.841, 7.09], [10.018, 4.666, 8.353], [10.329, 2.937, 11.344], [9.602, 3.792, 13.669], [2.063, 1.444, 7.714], [8.442, 8.802, 10.577], [3.98, 1.221, 5.765], [5.26, 0.381, 6.336], [0.76, 6.857, 7.409], [5.217, 0.581, 7.937], [10.128, 4.132, 5.847], [8.543, 2.496, 7.07], [6.962, 6.324, 7.889], [1.515, 7.2, 6.003], [6.756, 0.891, 5.931], [4.861, 9.972, 9.045], [1.909, 6.198, 11.237], [9.229, 2.31, 10.335], [7.174, 1.002, 12.327], [9.312, 0.175, 5.769], [1.671, 10.286, 9.811], [6.979, 4.772, 11.851], [2.72, 6.237, 12.926], [3.102, 7.544, 6.217], [6.964, 7.415, 12.586], [0.487, 10.038, 12.011], [1.935, 7.895, 11.192], [6.213, 9.412, 9.697], [8.268, 3.169, 14.403], [8.164, 1.293, 11.054], [10.222, 1.559, 9.235], [6.604, 5.559, 9.274], [4.069, 0.868, 11.612], [1.259, 4.335, 5.807], [4.125, 8.691, 8.352], [1.503, 5.93, 9.634], [7.865, 5.227, 7.024], [2.407, 1.551, 6.084], [1.199, 8.85, 14.229], [0.23, 3.972, 12.503], [0.943, 5.465, 8.23], [9.067, 4.085, 7.102], [7.711, 9.127, 9.132], [8.239, 3.509, 9.832], [0.387, 9.993, 7.633], [10.455, 9.52, 13.45], [7.433, 4.483, 14.738], [1.448, 0.438, 5.388], [7.417, 9.979, 12.735], [9.058, 9.286, 16.506], [7.754, 7.709, 8.322], [7.536, 2.081, 13.472], [8.077, 10.421, 8.088], [6.864, 4.304, 10.307], [9.4, 7.691, 16.567], [0.643, 8.482, 5.45], [5.111, 9.277, 6.012], [0.287, 9.986, 6.01], [4.492, 8.036, 6.895], [2.027, 2.975, 5.35], [0.948, 0.635, 8.634], [1.867, 4.512, 7.31], [8.092, 6.775, 16.72], [8.491, 9.734, 22.368], [0.848, 2.549, 19.468], [4.61, 9.727, 23.854], [5.759, 9.505, 19.71], [10.057, 0.913, 19.788], [10.148, 6.93, 15.27], [8.62, 2.432, 15.85], [1.832, 6.272, 17.744], [3.21, 6.136, 16.072], [4.345, 8.056, 19.744], [0.657, 0.973, 23.465], [2.472, 7.398, 14.52], [7.376, 0.985, 22.084], [8.791, 6.056, 20.216], [0.089, 7.504, 17.702], [5.908, 0.98, 23.478], [7.574, 6.13, 18.541], [3.248, 6.218, 22.373], [3.809, 2.734, 20.251], [1.802, 9.72, 23.892], [6.157, 9.294, 17.03], [4.611, 6.222, 23.855], [8.252, 8.066, 18.879], [1.803, 6.218, 23.892], [6.342, 1.345, 18.9], [7.056, 6.234, 23.906], [1.806, 2.719, 23.891], [0.854, 6.215, 19.656], [4.661, 4.478, 21.89], [0.659, 7.971, 23.469], [4.657, 0.975, 21.893], [0.658, 4.471, 23.468], [4.534, 0.833, 19.717], [3.402, 1.198, 18.141], [4.614, 2.73, 23.847], [6.012, 3.465, 16.91], [4.494, 4.415, 16.069], [10.107, 7.952, 19.751], [0.933, 4.412, 17.759], [7.328, 9.884, 18.518], [4.834, 4.349, 13.934], [10.177, 4.366, 19.632], [9.904, 0.985, 21.881], [8.804, 2.743, 20.148], [9.908, 7.979, 21.885], [4.661, 7.97, 21.896], [9.861, 9.734, 23.839], [5.907, 4.48, 23.48], [8.494, 6.234, 22.373], [5.547, 1.042, 12.202], [7.379, 7.982, 22.088], [7.057, 2.732, 23.9], [7.053, 9.732, 23.897], [0.515, 9.694, 19.526], [4.599, 4.507, 19.763], [8.563, 10.03, 20.29], [2.13, 0.97, 22.077], [9.862, 6.228, 23.846], [8.804, 4.458, 18.129], [8.492, 2.735, 22.369], [3.247, 9.721, 22.375], [3.5, 4.555, 18.086], [7.458, 2.875, 18.122], [3.399, 2.363, 11.617], [9.905, 4.482, 21.884], [2.134, 7.969, 22.083], [7.378, 4.487, 22.089], [2.13, 4.47, 22.078], [3.65, 6.211, 20.304], [9.864, 2.73, 23.841], [5.91, 7.978, 23.482], [3.246, 2.722, 22.37], [8.777, 0.997, 18.026], [3.026, 3.127, 15.944], [0.98, 6.471, 15.647], [3.726, 3.383, 9.515], [2.832, 10.382, 16.294], [5.632, 6.835, 18.418], [3.207, 5.009, 10.988], [3.336, 9.725, 20.281], [3.82, 8.681, 15.228], [9.907, 0.318, 14.246], [6.508, 4.387, 19.301], [3.081, 10.169, 12.131], [9.691, 0.694, 16.159], [6.519, 5.733, 13.545], [4.986, 7.78, 16.579], [3.252, 7.837, 18.029], [0.593, 3.948, 15.521], [1.557, 3.514, 13.342], [5.628, 6.343, 15.31], [2.128, 2.691, 17.766], [3.326, 4.092, 12.748]]}, "structure_after_r2SCAN": {"cell_angstrom": [10.5, 10.5, 29.0], "elements": "Si O O O O Si O Si O O O O O O O O Si O O O O Si Si O Si Si Si Si O O O O O O O O O Si O O O Si Si O O O Si O Si Si Si Si O O Si O O O O O O O Si Si O O Si Si O Si O O Hf O O O Hf O O Hf O Hf Hf Hf O O O Hf Hf Hf O O O O O O O O O O O Hf O Hf Hf O O O Hf Hf O Hf O Hf O O O O O Hf Hf O O O O O Hf O O O O Hf Hf O Hf O O O O O O O Hf Hf O O O Sn Ag O O O O O O O Sn Sn Sn O Ag O O Sn Sn", "tags": "111110011001101000000000011101110111111111001001100110110110101100000001212111111121211212121212122122221121111111212222212221112212211122221222111111111111111111111", "positions_angstrom": [[8.233, 8.626, 12.07], [5.564, 3.399, 10.414], [1.423, 1.572, 16.324], [9.561, 8.467, 13.01], [4.209, 0.492, 10.095], [8.188, 0.898, 6.743], [1.486, 5.811, 5.094], [1.871, 9.461, 11.124], [0.449, 5.499, 11.873], [5.612, 6.841, 7.09], [10.018, 4.666, 8.353], [10.178, 3.0, 11.306], [9.396, 3.998, 13.58], [2.063, 1.444, 7.714], [8.589, 8.922, 10.483], [3.98, 1.221, 5.765], [5.26, 0.381, 6.336], [0.76, 6.857, 7.409], [5.217, 0.581, 7.937], [10.128, 4.132, 5.847], [8.543, 2.496, 7.07], [6.962, 6.324, 7.889], [1.515, 7.2, 6.003], [6.756, 0.891, 5.931], [4.861, 9.972, 9.045], [1.889, 6.115, 11.256], [9.169, 2.274, 10.277], [7.201, 0.922, 12.332], [9.312, 0.175, 5.769], [1.787, 10.257, 9.714], [7.453, 4.715, 11.706], [2.681, 6.279, 12.862], [3.102, 7.544, 6.217], [7.24, 7.382, 12.28], [0.6, 10.114, 11.859], [1.899, 7.839, 11.124], [6.228, 9.395, 9.683], [8.207, 3.157, 14.34], [8.127, 1.273, 11.038], [10.231, 1.52, 9.26], [6.585, 5.514, 9.242], [4.104, 0.761, 11.688], [1.259, 4.335, 5.807], [4.125, 8.691, 8.352], [1.59, 5.858, 9.621], [7.865, 5.227, 7.024], [2.407, 1.551, 6.084], [1.378, 9.12, 14.179], [0.091, 4.036, 12.454], [0.943, 5.465, 8.23], [9.067, 4.085, 7.102], [7.729, 9.141, 9.102], [8.144, 3.346, 9.591], [0.387, 9.993, 7.633], [10.616, 9.675, 13.328], [7.155, 4.332, 14.663], [1.448, 0.438, 5.388], [7.544, 9.921, 12.74], [9.545, 9.454, 16.202], [7.754, 7.709, 8.322], [7.549, 1.985, 13.489], [8.077, 10.421, 8.088], [6.914, 4.251, 10.236], [9.882, 7.854, 16.248], [0.643, 8.482, 5.45], [5.111, 9.277, 6.012], [0.287, 9.986, 6.01], [4.492, 8.036, 6.895], [2.027, 2.975, 5.35], [0.948, 0.635, 8.634], [1.867, 4.512, 7.31], [8.592, 6.907, 16.341], [9.124, 9.903, 21.964], [1.406, 2.765, 19.016], [5.243, 9.896, 23.451], [6.34, 9.651, 19.357], [10.706, 1.115, 19.408], [10.675, 6.943, 15.053], [8.739, 2.522, 15.772], [2.359, 6.508, 17.464], [3.777, 6.463, 15.746], [4.925, 8.221, 19.357], [1.29, 1.142, 23.061], [2.809, 7.743, 14.196], [8.009, 1.154, 21.681], [9.373, 6.255, 19.818], [0.547, 7.699, 17.407], [6.541, 1.149, 23.075], [8.084, 6.276, 18.182], [3.881, 6.387, 21.97], [4.423, 2.914, 19.848], [2.434, 9.889, 23.489], [6.634, 9.451, 16.678], [5.244, 6.391, 23.452], [8.684, 8.207, 18.498], [2.436, 6.387, 23.489], [6.893, 1.454, 18.541], [7.689, 6.403, 23.503], [2.439, 2.888, 23.488], [1.414, 6.418, 19.31], [5.294, 4.647, 21.487], [1.292, 8.14, 23.066], [5.29, 1.144, 21.489], [1.291, 4.64, 23.065], [5.041, 1.028, 19.284], [3.915, 1.506, 17.686], [5.247, 2.899, 23.444], [6.313, 3.772, 17.031], [5.096, 4.742, 15.73], [10.553, 8.272, 19.374], [1.409, 4.667, 17.358], [7.847, 10.029, 18.129], [4.972, 4.735, 13.561], [10.746, 4.602, 19.256], [10.536, 1.154, 21.478], [9.366, 2.917, 19.765], [10.541, 8.148, 21.482], [5.294, 8.139, 21.492], [10.494, 9.903, 23.436], [6.54, 4.649, 23.077], [9.127, 6.403, 21.97], [5.585, 0.882, 12.269], [8.012, 8.151, 21.684], [7.69, 2.901, 23.497], [7.686, 9.901, 23.494], [1.143, 9.913, 19.065], [5.191, 4.677, 19.281], [9.265, 10.067, 19.895], [2.763, 1.14, 21.673], [10.495, 6.398, 23.443], [9.339, 4.631, 17.747], [9.125, 2.904, 21.966], [3.88, 9.89, 21.972], [3.908, 4.735, 17.665], [7.99, 3.054, 17.919], [3.4, 2.22, 11.895], [10.538, 4.651, 21.481], [2.767, 8.138, 21.68], [8.011, 4.656, 21.686], [2.763, 4.639, 21.675], [4.229, 6.358, 19.887], [10.497, 2.899, 23.438], [6.542, 8.147, 23.079], [3.879, 2.891, 21.967], [9.363, 1.14, 17.762], [3.522, 3.522, 15.321], [1.547, 6.734, 15.452], [3.669, 3.295, 9.728], [3.358, 10.512, 16.08], [6.103, 6.901, 18.013], [3.03, 4.763, 11.166], [3.919, 9.915, 19.871], [4.296, 8.926, 14.803], [10.045, 0.544, 13.989], [7.164, 4.611, 19.168], [3.187, 9.937, 12.058], [10.132, 0.911, 15.89], [6.749, 5.751, 13.224], [5.407, 7.992, 16.188], [3.772, 8.124, 17.68], [0.276, 4.37, 15.468], [1.336, 3.521, 13.375], [6.16, 6.562, 15.005], [2.626, 2.983, 17.214], [3.209, 3.989, 13.034]]}, "run_times": ["melt and quench of 2 cells with the learned potential PET-MAD, 64 runs (165 atoms): 2,189 to 5,012 s each on 4 vCPUs (AMD EPYC, Intel Xeon).", "r²SCAN relaxation, 127 runs (165 atoms): 136 to 1,533 s each on 16 vCPUs (AMD EPYC, Intel Xeon).", "HSE06 single point, 4 runs (165 atoms): 758 to 1,166 s each on 16 vCPUs (Intel Xeon)."]}